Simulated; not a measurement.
{"formula": "K3Tl3RuO8", "space_group": "C2/m", "property": "orbital make-up of the electronic states", "method": {"name": "r²SCAN, with Löwdin's projections of the states", "program": "our DFT code", "known_error": "In our tests on 61 crystals, our DFT code and VASP agreed within 0.05 eV on a centre and 1 point on a share nine times in ten, but another choice of orbitals often changes a share by 10 to 60% of itself, and typically moves a centre by 0.1 eV, or by 0.3 for an early metal's d and 0.7 for a metal's p."}, "notes": ["Our DFT code projects the states on free atoms' orbitals, made orthogonal by Löwdin's method, and our own script averages over energy, so counts and shares are approximate.", "A shell's centre is the mean energy of the middle 80% of its filled states, over all its element's atoms, and its marks are the means around their 10% and 90% points. Its count includes its share of the bonds, so a formally empty shell has one too.", "What a shell has below the lowest energy that is counted, as in the 2s bands of N, O and F, is left out, so its count can be short.", "Energies are from the Fermi level, and states are counted down to −12 eV, or −17 for K 3p and Tl 6s. A shell may have gaps between its marks, so its centre is a mean and needn't be a level. Weight in a distant band can pull a mark far out, and the centre too.", "Densities of states are of both spins, and are converged to about 5%, except beside narrow peaks and in dips. Those at the Fermi level are averaged over about 0.1 eV, so beside a steep edge they take in its tail.", "The empty d shell of K isn't projected on, though those of Ca, Sr and Ba are. So the other atoms' figures take in part of that weight, and can read up to about a fifth higher than they would beside one of those three.", "The rest of the states lies in shells that aren't named, such as most elements' outer s, or in no orbital, as between the atoms. Most metals' empty p shells aren't projected on, so their neighbours' counts and shares take in part of that weight.", "These states are calculated without spin–orbit coupling, which would split Tl 6p.", "The remaining notes are on the crystal's structure and ground state.", "Without a U, r²SCAN can turn an insulating oxide or halide with moments into a metal.", "The magnetic orders were compared without spin–orbit coupling, which is strong on Ru, and can change which is lowest.", "r²SCAN can give a metal moments that are too large, or that the real one lacks, and can choose the wrong order."], "caution": "The crystal's structure or ground state is in some doubt; see the notes after the results.", "values": {"filled_shells": {"K 3p": {"electrons_per_atom": 5.9, "centre_eV": -13.64, "lower_mark_eV": -14.0, "upper_mark_eV": -13.4}, "Tl 6s": {"electrons_per_atom": 0.9, "centre_eV": -6.17, "lower_mark_eV": -7.0, "upper_mark_eV": -2.1}, "Tl 6p": {"electrons_per_atom": 0.7, "centre_eV": -4.22, "lower_mark_eV": -6.4, "upper_mark_eV": -2.2}, "Ru 4d": {"electrons_per_atom": 5.7, "centre_eV": -3.97, "lower_mark_eV": -6.3, "upper_mark_eV": -0.7}, "O 2p": {"electrons_per_atom": 4.9, "centre_eV": -3.42, "lower_mark_eV": -6.1, "upper_mark_eV": -1.8}}, "states_at_the_fermi_level_per_eV_per_atom": 0.11, "mean_states_per_eV_per_atom_in_ranges_from_the_fermi_level": {"−1.5 to 0 eV": 0.18, "−0.3 to 0 eV": 0.13, "0 to 0.3 eV": 0.13, "0 to 1.5 eV": 0.15}, "shares_at_the_fermi_level_percent": {"Ru 4d": 51, "O 2p": 28, "Tl 6s": 14, "Tl 6p": 3, "the rest": 4}, "states_at_the_fermi_level_per_eV_per_atom_of_its_element": {"Tl 6s": 0.072, "Tl 6p": 0.014, "Ru 4d": 0.82, "O 2p": 0.056}}, "structure": {"cell": {"a": 11.609, "b": 6.82, "c": 7.326, "beta": 122.75}, "sites": [["K", "2a", 0, 0, 0], ["K", "4e", 0.25, 0.25, 0], ["Tl", "2d", 0, 0.5, 0.5], ["Tl", "4f", 0.25, 0.25, 0.5], ["Ru", "2c", 0, 0, 0.5], ["O", "4i", 0.2046, 0, 0.6756], ["O", "4i", 0.2767, 0, 0.3055], ["O", "8j", 0.0138, 0.2107, 0.3248]], "relaxed_in": "r²SCAN", "starting_structure": "a calculated one from the Alexandria database"}, "ground_state": {"method": "r²SCAN", "program": "our DFT code", "energy_above_hull_meV_per_atom": 30, "magnetic_order": "antiferromagnetic", "kind_of_order_is_decided_in_this_method": false}, "notes_on_the_results": {"notes": ["Within 1.5 eV of the Fermi level the density of states, per eV and atom and averaged over about 0.1 eV, is highest (0.53) at −1.00 eV. It stays above half of that from −1.33 to −0.88 eV. Within 1.5 eV of the Fermi level it is lowest (0.006) at −0.70 eV.", "The remaining notes are on the crystal's structure and ground state.", "The magnetic order is undecided, since the lowest states are too close to rank with confidence."]}, "run_times": {"this_property": ["Our DFT code, r²SCAN single point with density of states (30 atoms, 108 k-points, 864-point k-mesh for the density of states, spin-polarised): 80 s on 16 vCPUs (AMD EPYC)."]}}